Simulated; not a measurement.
{"formula": "MgZnS2", "space_group": "I-42d", "property": "large polarons", "method": {"name": "r²SCAN, by Fröhlich's model and Feynman's solution of it, from the band masses, the Born charges and the vibrations at Γ", "program": "dft", "known_error": "In our tests on six simple semiconductors and halides, the electrons' coupling lay within 20% of the value that follows from measurements in five (listed by Devreese, arXiv:cond-mat/0004497) and was half of it in CuCl (whose measured phonon we took from memory), and holes, edges of d or f bands and compounds of Pb, Bi or Po weren't tested."}, "notes": ["Masses are in electron masses, at the polar phonons' energy from each band edge, and α is the Fröhlich coupling. The model leaves out short-range forces, which can trap a carrier whatever its α.", "The remaining notes are on the crystal's structure and ground state.", "The gap in r²SCAN is typically 20 to 30% too narrow, by our tests."], "structure": {"cell": {"a": 5.538, "c": 11.008}, "sites": [["Mg", "4a", 0, 0, 0], ["Zn", "4b", 0, 0, 0.5], ["S", "8d", 0.2652, 0.25, 0.125]], "relaxed_in": "r²SCAN", "starting_structure": "a calculated one from the Alexandria database"}, "values": {"electron_frohlich_coupling": 0.729, "electron_polaron_binding_meV": 35, "electron_polaron_mass_m_e": 0.28, "hole_frohlich_coupling": 1.61, "hole_polaron_binding_meV": 77, "hole_polaron_mass_m_e": 1.7, "mean_longitudinal_polar_phonon_meV": 47}, "ground_state": {"method": "r²SCAN", "program": "dft", "energy_above_hull_meV_per_atom": 27, "magnetic_order": "none"}, "notes_on_the_results": {"notes": ["ε∞ is 4.50 and ε₀ is 7.35, and 1/ε∞ − 1/ε₀, as a mean over directions, is 0.0859. The longitudinal polar modes that screen most lie between 38 and 51 meV.", "Electrons, at Γ: the conductivity mass is 0.25, and α uses ⟨√m⟩² = 0.25. Summed over the polar modes, α is 0.73, and with a mean phonon of 47 meV the length √(ħ/2mω) is 18.2 Å. The polaron is bound by 34.5 meV, and its mass is 0.28.", "Holes, at Γ: the conductivity mass is 1.2, and α uses ⟨√m⟩² = 1.2, over 3 bands. Summed over the polar modes, α is 1.61, and with a mean phonon of 47 meV the length √(ħ/2mω) is 8.2 Å. The polaron is bound by 77.0 meV, and its mass is 1.7. The bands' mixing, which is left out, would make the polaron heavier. By direction and band, the masses run from about 0.24 to 4.1 or more, so one mass stands for them only roughly."]}, "run_times": {"this_property": ["r²SCAN DFPT Γ-point phonons, permittivity and Born charges with their ground state (8 atoms, 75 k-points, further k-points of its own for the field's response): 22 s on 16 vCPUs (Intel Xeon).", "r²SCAN single point with band energies (8 atoms, 75 k-points, bands at 49 k-points): 15 s on 4 vCPUs (Intel Xeon).", "Together these used 6.9 vCPU-minutes."]}}